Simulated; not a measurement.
{"series": "A free film of a compound in the phase wurtzite (P6₃mc) with (11-20) faces, 10 layers of cations thick, at its crystal's own lattice, with 1 × (NH3 taken up) on each face of the cell", "what_changes": "the compound", "about": "These values are gathered from the members' own records, and the series may have further members that aren't given here. A pair of members is compared in the methods that have both. The methods disagree on it if two put it in opposite orders, each by more than any stated margin, and it's otherwise too close to tell if one is within that margin. Signs are counted likewise. A percentage is null where the mean size is within the margin. Agreement between methods doesn't show that they're right.", "quantities": [{"quantity": "the mean surface energy of its two faces, against free NH3 at 0 K, in J/m²", "methods_and_checks": ["Single points, in VASP unless another code is named, on r²SCAN+rVV10 structures that the learned potential PET-MAD searched, at 0 K with static nuclei. One-shot HSE06 is HSE06's energy and levels on r²SCAN+rVV10's orbitals, without self-consistency. r²SCAN+rVV10's adsorption energies of water, with no vibrations, against 10 heats measured on oxides' powders: 39% off on average (our mark is 25%), and 10 are too large in size; the changes between them are 59% off (mark 50%), and 26 of 33 go the right way. This missed our marks. r²SCAN+rVV10's adsorption energies of water and ammonia, with no vibrations, against 6 from thermal desorption off single faces of TiO2 and MgO: 24% off on average (our mark is 25%), and 5 are too large in size; the changes between them are 40% off (mark 50%), and 6 of 6 go the right way. This met our marks. r²SCAN+rVV10's surface energies with water, against 7 measured on powders: 62% off on average (our mark is 25%), and 0 are too large in size; the changes between them are 92% off (mark 50%), and 13 of 17 go the right way. This missed our marks. A search with twice the effort, from another seed, found a lower form, by over 0.02 J/m², in 3 of 34 films with an ending or moved ions that keep their phase. The largest gain was 0.09 J/m², or 8% of their mean surface energy. The records give the forms so found, but a film with no such start may have missed as much."], "members": [{"member": "AlN", "r²SCAN+rVV10": 1.475, "r²SCAN": 1.359, "PBEsol": 1.283, "LDA": 1.21, "one-shot HSE06": 1.354}, {"member": "GaN", "r²SCAN+rVV10": 1.137, "r²SCAN": 0.995, "PBEsol": 0.903, "LDA": 0.869, "one-shot HSE06": 0.97}, {"member": "ZnO", "r²SCAN+rVV10": 0.512, "r²SCAN": 0.411, "PBEsol": 0.269, "LDA": 0.237, "one-shot HSE06": 0.377}], "agreement": {"margin": 0.02, "all methods": {"on_each_member's_sign": {"agree": 3, "disagree": 0}, "on_each_pair's_order": {"agree": 3, "disagree": 0}}, "r²SCAN against r²SCAN+rVV10": {"on_each_member's_sign": {"agree": 3, "disagree": 0}, "on_each_pair's_order": {"agree": 3, "disagree": 0}, "mean_difference": -0.12, "mean_absolute_difference_as_percent_of_the_mean_size": 11.5, "mean_absolute_difference_in_changes_between_members_as_percent_of_their_mean_size": 4.3}, "PBEsol against r²SCAN+rVV10": {"on_each_member's_sign": {"agree": 3, "disagree": 0}, "on_each_pair's_order": {"agree": 3, "disagree": 0}, "mean_difference": -0.223, "mean_absolute_difference_as_percent_of_the_mean_size": 21.4, "mean_absolute_difference_in_changes_between_members_as_percent_of_their_mean_size": 5.3}, "LDA against r²SCAN+rVV10": {"on_each_member's_sign": {"agree": 3, "disagree": 0}, "on_each_pair's_order": {"agree": 3, "disagree": 0}, "mean_difference": -0.269, "mean_absolute_difference_as_percent_of_the_mean_size": 25.9, "mean_absolute_difference_in_changes_between_members_as_percent_of_their_mean_size": 1.0}, "one-shot HSE06 against r²SCAN+rVV10": {"on_each_member's_sign": {"agree": 3, "disagree": 0}, "on_each_pair's_order": {"agree": 3, "disagree": 0}, "mean_difference": -0.141, "mean_absolute_difference_as_percent_of_the_mean_size": 13.5, "mean_absolute_difference_in_changes_between_members_as_percent_of_their_mean_size": 4.8}}}, {"quantity": "the film's energy over the compound's usual crystal, against free NH3 at 0 K, in meV per cation", "methods_and_checks": ["Single points, in VASP unless another code is named, on r²SCAN+rVV10 structures that the learned potential PET-MAD searched, at 0 K with static nuclei. One-shot HSE06 is HSE06's energy and levels on r²SCAN+rVV10's orbitals, without self-consistency. r²SCAN+rVV10's adsorption energies of water, with no vibrations, against 10 heats measured on oxides' powders: 39% off on average (our mark is 25%), and 10 are too large in size; the changes between them are 59% off (mark 50%), and 26 of 33 go the right way. This missed our marks. r²SCAN+rVV10's adsorption energies of water and ammonia, with no vibrations, against 6 from thermal desorption off single faces of TiO2 and MgO: 24% off on average (our mark is 25%), and 5 are too large in size; the changes between them are 40% off (mark 50%), and 6 of 6 go the right way. This met our marks. r²SCAN+rVV10's surface energies with water, against 7 measured on powders: 62% off on average (our mark is 25%), and 0 are too large in size; the changes between them are 92% off (mark 50%), and 13 of 17 go the right way. This missed our marks. A search with twice the effort, from another seed, found a lower form, by over 0.02 J/m², in 3 of 34 films with an ending or moved ions that keep their phase. The largest gain was 0.09 J/m², or 8% of their mean surface energy. The records give the forms so found, but a film with no such start may have missed as much."], "members": [{"member": "AlN", "r²SCAN+rVV10": 245.7, "r²SCAN": 226.4, "PBEsol": 213.8, "LDA": 201.6, "one-shot HSE06": 225.6}, {"member": "GaN", "r²SCAN+rVV10": 203.1, "r²SCAN": 177.7, "PBEsol": 161.3, "LDA": 155.3, "one-shot HSE06": 173.3}, {"member": "ZnO", "r²SCAN+rVV10": 93.0, "r²SCAN": 74.7, "PBEsol": 48.8, "LDA": 43.0, "one-shot HSE06": 68.4}], "agreement": {"margin": 3.0, "all methods": {"on_each_member's_sign": {"agree": 3, "disagree": 0}, "on_each_pair's_order": {"agree": 3, "disagree": 0}}, "r²SCAN against r²SCAN+rVV10": {"on_each_member's_sign": {"agree": 3, "disagree": 0}, "on_each_pair's_order": {"agree": 3, "disagree": 0}, "mean_difference": -21.0, "mean_absolute_difference_as_percent_of_the_mean_size": 11.6, "mean_absolute_difference_in_changes_between_members_as_percent_of_their_mean_size": 4.6}, "PBEsol against r²SCAN+rVV10": {"on_each_member's_sign": {"agree": 3, "disagree": 0}, "on_each_pair's_order": {"agree": 3, "disagree": 0}, "mean_difference": -39.3, "mean_absolute_difference_as_percent_of_the_mean_size": 21.8, "mean_absolute_difference_in_changes_between_members_as_percent_of_their_mean_size": 8.1}, "LDA against r²SCAN+rVV10": {"on_each_member's_sign": {"agree": 3, "disagree": 0}, "on_each_pair's_order": {"agree": 3, "disagree": 0}, "mean_difference": -47.3, "mean_absolute_difference_as_percent_of_the_mean_size": 26.2, "mean_absolute_difference_in_changes_between_members_as_percent_of_their_mean_size": 3.9}, "one-shot HSE06 against r²SCAN+rVV10": {"on_each_member's_sign": {"agree": 3, "disagree": 0}, "on_each_pair's_order": {"agree": 3, "disagree": 0}, "mean_difference": -24.8, "mean_absolute_difference_as_percent_of_the_mean_size": 13.8, "mean_absolute_difference_in_changes_between_members_as_percent_of_their_mean_size": 6.4}}}, {"quantity": "the film's gap, in eV", "methods_and_checks": ["Single points, in VASP unless another code is named, on r²SCAN+rVV10 structures that the learned potential PET-MAD searched, at 0 K with static nuclei. One-shot HSE06 is HSE06's energy and levels on r²SCAN+rVV10's orbitals, without self-consistency. The crystals' ionisation energies in HSE06, one-shot or self-consistent, against 9 from photoemission on oxides and GaN: 7% off on average (our mark is 10%), and 3 are too large in size; the changes between them are 71% off (mark 50%), and 24 of 27 go the right way. This missed our marks. A search with twice the effort, from another seed, found a lower form, by over 0.02 J/m², in 3 of 34 films with an ending or moved ions that keep their phase. The largest gain was 0.09 J/m², or 8% of their mean surface energy. The records give the forms so found, but a film with no such start may have missed as much. With hydrogen on the faces, the levels depend on which of several nearly tied arrangements is lowest. In 33 of our first 94 watered films with several forms, those within 0.1 eV of each other differed by over 0.5 eV in the vacuum's step, and by up to 1.9 eV, or 30% of an ionisation energy. One-shot gaps are wider than self-consistent ones by 10% in TiO2, 32% in CeO2, and within 5% of them in our other compounds that had both."], "members": [{"member": "AlN", "r²SCAN+rVV10": 3.36, "one-shot HSE06": 4.25}, {"member": "GaN", "r²SCAN+rVV10": 2.3, "one-shot HSE06": 3.21}, {"member": "ZnO", "r²SCAN+rVV10": 1.49, "one-shot HSE06": 2.83}], "agreement": {"margin": 0.05, "one-shot HSE06 against r²SCAN+rVV10": {"on_each_member's_sign": {"agree": 3, "disagree": 0}, "on_each_pair's_order": {"agree": 3, "disagree": 0}, "mean_difference": 1.05, "mean_absolute_difference_as_percent_of_the_mean_size": 43.9, "mean_absolute_difference_in_changes_between_members_as_percent_of_their_mean_size": 24.1}}}, {"quantity": "the crystal's ionisation energy through the film's faces, as their mean, in eV", "methods_and_checks": ["Single points, in VASP unless another code is named, on r²SCAN+rVV10 structures that the learned potential PET-MAD searched, at 0 K with static nuclei. One-shot HSE06 is HSE06's energy and levels on r²SCAN+rVV10's orbitals, without self-consistency. The crystals' ionisation energies in HSE06, one-shot or self-consistent, against 9 from photoemission on oxides and GaN: 7% off on average (our mark is 10%), and 3 are too large in size; the changes between them are 71% off (mark 50%), and 24 of 27 go the right way. This missed our marks. A search with twice the effort, from another seed, found a lower form, by over 0.02 J/m², in 3 of 34 films with an ending or moved ions that keep their phase. The largest gain was 0.09 J/m², or 8% of their mean surface energy. The records give the forms so found, but a film with no such start may have missed as much. With hydrogen on the faces, the levels depend on which of several nearly tied arrangements is lowest. In 33 of our first 94 watered films with several forms, those within 0.1 eV of each other differed by over 0.5 eV in the vacuum's step, and by up to 1.9 eV, or 30% of an ionisation energy. One-shot gaps are wider than self-consistent ones by 10% in TiO2, 32% in CeO2, and within 5% of them in our other compounds that had both."], "members": [{"member": "AlN", "r²SCAN+rVV10": 5.94, "one-shot HSE06": 6.51}, {"member": "GaN", "r²SCAN+rVV10": 5.43, "one-shot HSE06": 5.98}, {"member": "ZnO", "r²SCAN+rVV10": 4.31, "one-shot HSE06": 5.37}], "agreement": {"margin": 0.05, "one-shot HSE06 against r²SCAN+rVV10": {"on_each_member's_sign": {"agree": 3, "disagree": 0}, "on_each_pair's_order": {"agree": 3, "disagree": 0}, "mean_difference": 0.727, "mean_absolute_difference_as_percent_of_the_mean_size": 13.9, "mean_absolute_difference_in_changes_between_members_as_percent_of_their_mean_size": 31.3}}}, {"quantity": "the energy of the change from the bare film, against free NH3 at 0 K, in eV for each (NH3 taken up)", "methods_and_checks": ["Single points, in VASP unless another code is named, on r²SCAN+rVV10 structures that the learned potential PET-MAD searched, at 0 K with static nuclei. One-shot HSE06 is HSE06's energy and levels on r²SCAN+rVV10's orbitals, without self-consistency. r²SCAN+rVV10's adsorption energies of water, with no vibrations, against 10 heats measured on oxides' powders: 39% off on average (our mark is 25%), and 10 are too large in size; the changes between them are 59% off (mark 50%), and 26 of 33 go the right way. This missed our marks. r²SCAN+rVV10's adsorption energies of water and ammonia, with no vibrations, against 6 from thermal desorption off single faces of TiO2 and MgO: 24% off on average (our mark is 25%), and 5 are too large in size; the changes between them are 40% off (mark 50%), and 6 of 6 go the right way. This met our marks. r²SCAN+rVV10's surface energies with water, against 7 measured on powders: 62% off on average (our mark is 25%), and 0 are too large in size; the changes between them are 92% off (mark 50%), and 13 of 17 go the right way. This missed our marks. A search with twice the effort, from another seed, found a lower form, by over 0.02 J/m², in 3 of 34 films with an ending or moved ions that keep their phase. The largest gain was 0.09 J/m², or 8% of their mean surface energy. The records give the forms so found, but a film with no such start may have missed as much."], "members": [{"member": "AlN", "r²SCAN+rVV10": -2.113, "r²SCAN": -1.972, "PBEsol": -1.934, "LDA": -2.285, "one-shot HSE06": -1.831}, {"member": "GaN", "r²SCAN+rVV10": -1.884, "r²SCAN": -1.73, "PBEsol": -1.717, "LDA": -2.093, "one-shot HSE06": -1.615}, {"member": "ZnO", "r²SCAN+rVV10": -1.521, "r²SCAN": -1.369, "PBEsol": -1.413, "LDA": -1.784, "one-shot HSE06": -1.204}], "agreement": {"margin": 0.03, "all methods": {"on_each_member's_sign": {"agree": 3, "disagree": 0}, "on_each_pair's_order": {"agree": 3, "disagree": 0}}, "r²SCAN against r²SCAN+rVV10": {"on_each_member's_sign": {"agree": 3, "disagree": 0}, "on_each_pair's_order": {"agree": 3, "disagree": 0}, "mean_difference": 0.149, "mean_absolute_difference_as_percent_of_the_mean_size": 8.1, "mean_absolute_difference_in_changes_between_members_as_percent_of_their_mean_size": 2.2}, "PBEsol against r²SCAN+rVV10": {"on_each_member's_sign": {"agree": 3, "disagree": 0}, "on_each_pair's_order": {"agree": 3, "disagree": 0}, "mean_difference": 0.151, "mean_absolute_difference_as_percent_of_the_mean_size": 8.2, "mean_absolute_difference_in_changes_between_members_as_percent_of_their_mean_size": 12.0}, "LDA against r²SCAN+rVV10": {"on_each_member's_sign": {"agree": 3, "disagree": 0}, "on_each_pair's_order": {"agree": 3, "disagree": 0}, "mean_difference": -0.215, "mean_absolute_difference_as_percent_of_the_mean_size": 11.7, "mean_absolute_difference_in_changes_between_members_as_percent_of_their_mean_size": 15.4}, "one-shot HSE06 against r²SCAN+rVV10": {"on_each_member's_sign": {"agree": 3, "disagree": 0}, "on_each_pair's_order": {"agree": 3, "disagree": 0}, "mean_difference": 0.289, "mean_absolute_difference_as_percent_of_the_mean_size": 15.7, "mean_absolute_difference_in_changes_between_members_as_percent_of_their_mean_size": 8.1}}}, {"quantity": "the mean surface stress, in N/m", "methods_and_checks": ["Single points, in VASP unless another code is named, on r²SCAN+rVV10 structures that the learned potential PET-MAD searched, at 0 K with static nuclei. One-shot HSE06 is HSE06's energy and levels on r²SCAN+rVV10's orbitals, without self-consistency. It hasn't been checked against measurements. A search with twice the effort, from another seed, found a lower form, by over 0.02 J/m², in 3 of 34 films with an ending or moved ions that keep their phase. The largest gain was 0.09 J/m², or 8% of their mean surface energy. The records give the forms so found, but a film with no such start may have missed as much."], "members": [{"member": "AlN", "r²SCAN+rVV10": -1.06}, {"member": "GaN", "r²SCAN+rVV10": -0.57}, {"member": "ZnO", "r²SCAN+rVV10": 0.13}]}, {"quantity": "the polar shift in the film's middle, as a percentage of the crystal's", "methods_and_checks": ["Single points, in VASP unless another code is named, on r²SCAN+rVV10 structures that the learned potential PET-MAD searched, at 0 K with static nuclei. One-shot HSE06 is HSE06's energy and levels on r²SCAN+rVV10's orbitals, without self-consistency. It hasn't been checked against measurements. A search with twice the effort, from another seed, found a lower form, by over 0.02 J/m², in 3 of 34 films with an ending or moved ions that keep their phase. The largest gain was 0.09 J/m², or 8% of their mean surface energy. The records give the forms so found, but a film with no such start may have missed as much. With hydrogen on the faces, the levels depend on which of several nearly tied arrangements is lowest. In 33 of our first 94 watered films with several forms, those within 0.1 eV of each other differed by over 0.5 eV in the vacuum's step, and by up to 1.9 eV, or 30% of an ionisation energy."], "members": [{"member": "AlN", "r²SCAN+rVV10": 100.0}, {"member": "GaN", "r²SCAN+rVV10": 100.0}, {"member": "ZnO", "r²SCAN+rVV10": 100.0}]}]}